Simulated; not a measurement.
{"formula": "FeSb2O4", "space_group": "P4_2/mbc", "property": "the optical frequencies, with the atoms that move in each", "method": {"name": "lattice dynamics at Γ, starting from the crystal as relaxed in BLYP", "program": "our DFT code", "run_in": "BLYP", "as_run": ["Our DFT code calculated the vibrations at Γ by perturbation theory in BLYP, for the relaxed crystal, in its magnetic order."], "in_general": "The harmonic frequencies at the zone centre of the primitive cell are calculated in the ground state's own method and magnetic order, for a metal or an insulator. They leave out the longitudinal shift, anharmonicity and the rest of the zone, so they can't show that a crystal is stable. Against 15 or more crystals' measurements, r²SCAN's and HSE06's highest frequency was typically 2 or 3% off, more if soft. Our DFT code gives the force constants, or VASP the forces on displaced atoms, from which our own scripts take them. The scripts impose the crystal's symmetry and the acoustic sum rule, and find the modes.", "caveats": ["The ground state's runs didn't search the filling of the open d or f shell, so a state of lower energy, perhaps with a gap, may have been missed."]}, "notes": ["Our DFT code calculated the vibrations at Γ by perturbation theory in BLYP, for the relaxed crystal, in its magnetic order."], "structure": {"cell": {"a": 8.917, "c": 6.075}, "sites": [["Fe", "4d", 0, 0.5, 0.25], ["Sb", "8h", 0.1675, 0.1785, 0], ["O", "8g", 0.1783, 0.6783, 0.25], ["O", "8h", 0.1333, 0.3977, 0]], "relaxed_in": "BLYP", "starting_structure": "a measured one from the Crystallography Open Database"}, "values": {"lowest_optical_vibration_at_Γ_in_cm⁻¹": 32, "highest_vibration_at_Γ_without_the_longitudinal_shift_in_cm⁻¹": 648}, "notes_on_the_results": {"notes": ["Optical vibrations at Γ in cm⁻¹, each with the element that has the largest share of its kinetic energy: 32 (67% Sb), 39 (80% Sb), 47 (×2, 89% Sb), 57 (82% Sb), 69 (×2, 77% Sb), 77 (76% Sb), 79 (×2, 63% Sb), 85 (×2, 87% O), 87 (50% O), 96 (85% Sb), 103 (76% Sb), 104 (81% Sb), 109 (47% Fe), 120 (×2, 67% Sb), 121 (×2, 62% Fe), 126 (72% O), 132 (50% O), 135 (67% Sb), 138 (×2, 39% Fe), 144 (61% Fe), 149 (79% Sb), 159 (78% Sb), 159 (60% O), 168 (×2, 68% Fe), 177 (89% Sb), 190 (×2, 42% Fe), 195 (×2, 48% Fe), 215 (×2, 80% O), 219 (×2, 66% O), 236 (94% O), 242 (49% O), 268 (70% O), 283 (×2, 87% O), 285 (79% O), 285 (80% O), 299 (80% O), 299 (71% O), 303 (79% O), 309 (×2, 45% O), 338 (87% O), 345 (×2, 87% O), 351 (99% O), 385 (90% O), 398 (87% O), 400 (×2, 96% O), 410 (×2, 86% O), 419 (98% O), 424 (89% O), 483 (×2, 93% O), 487 (93% O), 487 (93% O), 502 (×2, 92% O), 522 (92% O), 548 (94% O), 561 (×2, 92% O), 579 (94% O), 599 (92% O), 611 (94% O), 620 (×2, 93% O), 648 (93% O).", "Each element's frequency in cm⁻¹, if one of its atoms moved in every primitive cell, all in step, with the other atoms held, as a root mean square over sites and directions: Fe 181, Sb 190 and O 387. The root mean square of all the frequencies at Γ, with the three acoustic ones as zero, is 317 cm⁻¹."]}, "run_times": {"this_calculation": ["Our DFT code, BLYP DFPT Γ-point phonons with their ground state (28 atoms, 180 k-points, spin-polarised): 5.9 h on 16 vCPUs (Intel Xeon)."]}}